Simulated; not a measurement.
{"formula": "CaP2S6", "space_group": "C2/c", "property": "dielectric response", "method": {"name": "r²SCAN perturbation theory, at 0 K", "program": "dft", "known_error": "In our tests against measurements, in r²SCAN, electronic permittivities of main-group and closed-shell compounds were typically 4% too high (65 crystals), and static ones under 20 were 4% off (85, mostly measured at room temperature)."}, "notes": ["The indices and the reflectance, at normal incidence, hold well below the gap and above the vibrations, and the polarisability is by Clausius and Mossotti's relation. A single permittivity is a mean over directions, and the single index and the reflectance follow from the mean electronic permittivity. The principal indices are listed lowest first, and the birefringence is their spread.", "Tensors have x along a and y in the plane of a and b, and a Born tensor is that of the atom at its site's listed position, with a row for each direction of the field. An element's sites are numbered in the structure's order.", "The listed frequencies are harmonic, at Γ and transverse, with each degenerate set given once. Stability away from Γ wasn't calculated.", "The remaining notes are on the crystal's structure and ground state.", "The gap in r²SCAN is typically 20 to 30% too narrow, by our tests."], "caution": "Some of these results are doubtful; see the notes after them.", "values": {"static_permittivity": 9.5, "electronic_permittivity": 5.03, "ionic_permittivity": 4.47, "refractive_index": 2.24, "principal_refractive_indices": [2.18, 2.191, 2.352], "birefringence": 0.172, "reflectance_below_the_gap": 0.147, "electronic_polarisability_Å3_per_formula_unit": 29.4, "static_permittivity_tensor": [[10.5, 0, 0.05], [0, 9.3, 0], [0.05, 0, 8.65]], "electronic_permittivity_tensor": [[4.86, 0, -0.2], [0, 4.75, 0], [-0.2, 0, 5.47]], "born_charges_e": [{"site": "Ca", "mean": 2.86, "tensor": [[2.9, 0, 0.14], [0, 3.15, 0], [0.31, 0, 2.54]]}, {"site": "P", "mean": 2.9, "tensor": [[2.98, 0.99, 0.13], [-0.23, 2.62, 0.86], [-0.01, -0.78, 3.1]]}, {"site": "S1", "mean": -1.65, "tensor": [[-2.34, -0.17, -0.49], [0.1, -1.12, 0.08], [-0.48, 0.24, -1.48]]}, {"site": "S2", "mean": -1.48, "tensor": [[-1.29, -1.15, -0.16], [-0.82, -2.01, -0.39], [-0.06, -0.06, -1.13]]}, {"site": "S3", "mean": -1.21, "tensor": [[-0.8, 0.12, 0.44], [-0.01, -1.07, -0.37], [0.39, -0.58, -1.75]]}], "infrared_active_frequencies_cm-1": [54, 68, 90, 118, 125, 140, 156, 175, 180, 189, 230, 236, 245, 252, 261, 311, 372, 381, 391, 477, 496, 575, 627, 636], "permittivity_that_each_adds": [0.31, 0.84, 0.03, 0.3, 0.29, 0.08, 0.5, 0.04, 0.4, 0.18, 0.01, 0.09, 0.02, 0.4, 0.05, 0.01, 0.21, 0.02, 0.26, 0.01, 0.09, 0.1, 0.13, 0.09], "other_optical_frequencies_cm-1": [49, 71, 86, 92, 94, 97, 103, 118, 156, 172, 178, 182, 192, 200, 230, 253, 259, 260, 312, 373, 384, 392, 481, 498, 585, 624, 631], "highest_polar_longitudinal_frequency_cm-1": 660}, "structure": {"cell": {"a": 12.207, "b": 12.173, "c": 5.93, "beta": 103.18}, "sites": [["Ca", "4e", 0, 0.1313, 0.25], ["P", "8f", 0.21, 0.4216, 0.2524], ["S", "8f", 0.1209, 0.0803, 0.6998], ["S", "8f", 0.134, 0.2908, 0.0971], ["S", "8f", 0.1469, 0.434, 0.5568]], "relaxed_in": "r²SCAN", "starting_structure": "a calculated one from the Alexandria database"}, "ground_state": {"method": "r²SCAN", "program": "dft", "energy_above_hull_meV_per_atom": 90, "magnetic_order": "none"}, "notes_on_the_results": {"notes": ["The k-mesh may be coarse for the vibrations. It wasn't refined further, since a small error in their forces would change the static permittivity by under 4%.", "Of the 4.47 that the ions add to the mean permittivity, 0.84 comes from the vibration at 68 cm⁻¹ (kinetic energy 49% S, 40% Ca and 11% P), 0.50 from that at 156 cm⁻¹ (56% S and 37% Ca) and 0.40 from that at 252 cm⁻¹ (69% S, 16% Ca and 15% P). The lowest vibration that adds 0.1 or more is at 54 cm⁻¹ (87% S), and adds 0.31. The polar vibrations' mean frequency, weighted by what each adds and taken over inverse squares, is 107 cm⁻¹.", "The lowest optical vibration's kinetic energy is 46% S, 38% Ca and 17% P, and the highest one's 61% P and 39% S.", "The structure's symmetry forbids piezoelectricity."]}, "run_times": {"this_property": ["r²SCAN DFPT Γ-point phonons, permittivity and Born charges with their ground state (18 atoms, 40 k-points, further k-points of its own for the field's response): 52 s on 16 vCPUs (Intel Xeon)."]}}